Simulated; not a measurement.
{"material": "amorphous In₇₂Si₁₉Zn₉ oxide", "family": "amorphous oxide semiconductors", "design": {"base": "In", "second": "Si", "second_percent": 19, "third": "Zn", "third_percent": 9, "fourth": null, "fourth_percent": 0}, "nominal_atomic_percent": {"In": 28.24, "O": 60.78, "Si": 7.45, "Zn": 3.53}, "method": "One cell of this glass, which learned potentials quenched from the melt and DFT then relaxed. One cell's values scatter about the glass's. Springs kept the hot anions from pairing. So fast a quench leaves more disorder than a real glass has, and the composition may really crystallise or unmix. VASP then calculated the cells in r²SCAN+rVV10 at one k-point, without spin. A cell counts as relaxed if no force is over 0.15 eV/Å. A learned potential proposes how the ions follow a strain or a field, and directions in which it slides are pinned. That can leave one cell's modulus a fifth too high. The moduli are Voigt's averages, an upper bound. Neighbours are counted within 1.32 times the cation's usual distance to its three nearest anions, and their means are over the cations. The mean bond length averages each kind of bond's median. The formation energy is from the elements' crystals and molecules, whose runs had their own cutoff and k-meshes, with no correction. The electrons' responses are plain r²SCAN's. ε∞ is from our DFT code, by perturbation theory on a 3×3×3 mesh, with the cells as VASP had relaxed them. The ions' part of κ is VASP's, with Born charges from a finite field at one k-point. The spectrum is VASP's, of independent electrons on a 3×3×3 mesh, with the empty bands raised by HSE06's shift. Tauc's line is fitted where α is 30,000 to 200,000 per cm, and no gap is given where it ends well below the cells' lowest transitions. The index is at 633 nm, from our DFT code's ε∞, with that spectrum's dispersion.", "check_against_measurements": {"summary": "Against measurements on dense films and bulk glasses of oxides and oxynitrides, this method's mean error, and its root-mean-square error in a change, were: density 1% low and 5% (45 cases); Young's modulus 18% low and 21% (29 cases); index 1% high and 3% (34 cases); dielectric constant κ 3% low and 37% (76 cases); Tauc gap 13% low and 23% (31 cases, and 1 with no value). Over amorphous materials of all sorts, they were 1% high and 2% for 50 bond lengths, and 1% high and 13% for 53 coordination numbers. No formation energy or thermal conductivity was compared. Those cases had ε∞ from VASP's finite field at one k-point, so the index and κ with our DFT code's ε∞ haven't been compared with measurements.", "properties": {"density": {"bar": "met", "least_change_taken_as_resolved": "12%"}, "Young's modulus": {"bar": "missed, with an error in a change of 21% (23% among films), against a bar of 11% and 64% for predicting no change", "least_change_taken_as_resolved": "26%"}, "refractive index": {"bar": "missed, with an error in a change of 4.1% among films, against a bar of 3.5% and 19% for predicting no change", "least_change_taken_as_resolved": "7%"}, "dielectric constant κ": {"bar": "missed, with an error in a change of 37% (45% among films), against a bar of 15% and 90% for predicting no change", "least_change_taken_as_resolved": "57%"}, "mean bond length": {"bar": "missed, with an error in a change of 2.7% among films, against a bar of 2% and 22% for predicting no change", "least_change_taken_as_resolved": "4%"}, "mean coordination number": {"bar": "missed, with an error in a change of 13% (15% among films), against a bar of 10% and 69% for predicting no change", "least_change_taken_as_resolved": "17%"}}}, "atoms_in_the_cell": {"In": 28, "O": 61, "Si": 8, "Zn": 3}, "density_g_per_cm3": 5.944, "youngs_modulus_gpa": 108.395, "mean_coordination": 5.333, "mean_bond_length_angstrom": 2.073, "formation_energy_ev_per_atom": -2.044, "static_dielectric_constant": 12.106, "refractive_index": 2.016, "bulk_modulus_gpa": 105.722, "shear_modulus_gpa": 40.777, "electronic_dielectric_constant": 3.897, "hse06_gap_between_levels_at_gamma_ev": 2.647, "failures": [], "structure_from_the_learned_potential": {"cubic_cell_side_angstrom": 10.906, "positions_angstrom": {"In": [[2.344, 8.517, 2.54], [1.198, 5.727, 3.905], [8.34, 4.45, 3.075], [1.794, 7.279, 7.239], [9.353, 7.077, 8.621], [3.96, 3.028, 4.329], [9.607, 1.271, 6.89], [1.237, 0.348, 2.239], [6.029, 2.303, 2.113], [3.928, 0.073, 0.037], [5.727, 0.369, 7.218], [9.839, 8.904, 2.512], [1.179, 8.343, 10.419], [2.101, 3.158, 1.338], [6.84, 2.995, 6.114], [9.385, 3.806, 9.051], [7.367, 1.463, 9.725], [1.606, 4.95, 9.552], [2.703, 0.504, 6.889], [0.376, 1.312, 9.983], [7.74, 10.684, 4.285], [4.393, 5.514, 1.665], [4.353, 6.542, 4.77], [4.219, 7.647, 10.235], [4.423, 2.913, 9.388], [10.874, 8.96, 5.39], [7.302, 5.222, 0.155], [10.172, 4.936, 6.13]], "O": [[2.46, 6.835, 9.178], [1.678, 9.458, 7.0], [9.216, 0.053, 2.78], [0.003, 7.08, 2.473], [3.934, 2.603, 2.293], [5.69, 8.05, 8.632], [7.949, 5.626, 9.078], [0.37, 3.417, 10.131], [6.245, 9.117, 4.269], [8.139, 8.383, 9.741], [5.926, 2.359, 4.316], [10.73, 5.33, 8.162], [8.938, 3.373, 6.958], [0.247, 10.154, 9.666], [7.453, 4.643, 5.04], [10.541, 1.417, 1.092], [6.93, 10.479, 8.67], [8.096, 0.5, 0.52], [10.635, 1.696, 5.176], [9.971, 10.042, 7.017], [5.763, 9.45, 10.761], [10.031, 4.958, 4.081], [0.843, 0.76, 7.843], [3.325, 6.027, 6.594], [1.194, 4.033, 5.262], [2.152, 1.24, 0.372], [9.126, 5.425, 1.312], [7.607, 0.866, 6.044], [5.005, 4.916, 8.475], [7.901, 3.339, 10.457], [2.783, 3.788, 8.086], [0.089, 6.502, 10.723], [0.422, 6.895, 5.727], [2.555, 7.435, 4.271], [8.273, 2.452, 2.358], [6.227, 2.296, 8.049], [2.459, 1.816, 5.283], [0.679, 9.353, 1.295], [3.288, 4.215, 10.859], [9.37, 1.586, 8.952], [1.241, 2.296, 3.115], [0.169, 8.176, 8.372], [3.007, 7.149, 1.093], [6.025, 6.601, 6.088], [3.954, 0.893, 8.557], [0.953, 9.783, 3.773], [4.675, 3.863, 6.125], [5.404, 1.667, 10.877], [5.545, 6.269, 0.092], [3.393, 10.362, 2.288], [4.401, 10.767, 5.759], [5.338, 7.136, 2.951], [6.243, 0.268, 2.701], [9.073, 9.032, 4.464], [7.701, 6.821, 3.986], [3.015, 9.335, 10.128], [7.679, 8.453, 2.038], [6.409, 4.439, 1.98], [8.623, 6.533, 6.566], [3.473, 5.0, 3.552], [0.927, 4.863, 1.824]], "Si": [[0.358, 9.948, 8.045], [6.717, 9.046, 9.443], [1.038, 2.481, 4.74], [6.736, 7.924, 3.268], [9.047, 1.212, 1.648], [7.479, 6.217, 5.479], [3.906, 4.671, 7.293], [10.687, 5.924, 1.32]], "Zn": [[6.902, 10.055, 1.272], [4.707, 10.516, 3.808], [6.319, 6.28, 8.136]]}}, "structure_relaxed_by_dft": {"cubic_cell_side_angstrom": 10.881, "positions_angstrom": {"In": [[2.343, 8.497, 2.531], [1.232, 5.737, 3.922], [8.337, 4.459, 3.078], [1.852, 7.315, 7.197], [9.351, 7.05, 8.626], [3.909, 3.096, 4.286], [9.58, 1.276, 6.86], [1.249, 0.347, 2.245], [6.027, 2.314, 2.104], [3.925, 0.067, 10.866], [5.719, 0.339, 7.214], [9.828, 8.895, 2.505], [1.175, 8.325, 10.386], [2.001, 3.169, 1.232], [6.794, 2.974, 6.082], [9.349, 3.786, 9.042], [7.346, 1.452, 9.712], [1.598, 4.921, 9.448], [2.702, 0.523, 6.885], [0.365, 1.295, 9.963], [7.703, 10.634, 4.274], [4.349, 5.358, 1.688], [4.365, 6.632, 4.77], [4.195, 7.577, 10.258], [4.409, 2.907, 9.366], [10.83, 8.91, 5.377], [7.286, 5.214, 0.169], [10.166, 4.909, 6.119]], "O": [[2.451, 6.821, 9.148], [1.687, 9.463, 6.982], [9.196, 0.047, 2.788], [0.03, 7.081, 2.482], [3.974, 3.0, 2.173], [5.663, 8.004, 8.639], [7.938, 5.601, 9.066], [0.383, 3.403, 10.152], [6.21, 9.062, 4.237], [8.122, 8.343, 9.739], [5.842, 2.332, 4.284], [10.7, 5.289, 8.159], [8.917, 3.356, 6.939], [0.227, 10.122, 9.638], [7.447, 4.623, 5.051], [10.536, 1.43, 1.112], [6.91, 10.436, 8.672], [8.095, 0.503, 0.529], [10.632, 1.665, 5.144], [9.944, 10.036, 6.98], [5.739, 9.409, 10.758], [10.037, 4.951, 4.07], [0.841, 0.775, 7.83], [3.35, 6.029, 6.576], [1.2, 4.008, 5.279], [2.158, 1.227, 0.365], [9.109, 5.432, 1.312], [7.575, 0.859, 6.021], [4.993, 4.872, 8.449], [7.877, 3.32, 10.46], [2.761, 3.753, 7.998], [0.054, 6.52, 10.688], [0.451, 6.858, 5.718], [2.577, 7.555, 4.342], [8.27, 2.445, 2.398], [6.207, 2.273, 8.031], [2.488, 1.805, 5.258], [0.682, 9.347, 1.275], [3.23, 4.192, 10.728], [9.345, 1.575, 8.933], [1.317, 2.308, 3.1], [0.167, 8.159, 8.31], [2.987, 7.082, 1.129], [6.038, 6.613, 6.088], [3.941, 0.879, 8.572], [0.906, 9.759, 3.755], [4.69, 3.851, 6.091], [5.398, 1.657, 10.869], [5.483, 6.162, 0.105], [3.383, 10.37, 2.295], [4.387, 10.701, 5.773], [5.339, 7.068, 2.91], [6.212, 0.275, 2.695], [9.027, 8.985, 4.456], [7.697, 6.781, 3.964], [3.02, 9.287, 10.106], [7.674, 8.421, 2.011], [6.444, 4.439, 2.012], [8.638, 6.522, 6.554], [3.386, 5.094, 3.646], [0.925, 4.871, 1.82]], "Si": [[0.35, 9.929, 8.013], [6.693, 9.001, 9.442], [1.058, 2.469, 4.726], [6.725, 7.873, 3.231], [9.037, 1.217, 1.665], [7.485, 6.205, 5.473], [3.904, 4.65, 7.251], [10.667, 5.934, 1.316]], "Zn": [[6.883, 10.039, 1.276], [4.684, 10.485, 3.82], [6.308, 6.241, 8.124]]}}, "run_times": ["r²SCAN response to a field in our DFT code, 4 runs (99 to 100 atoms): 27 to 30 s each on one H100."]}